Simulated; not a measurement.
{"formula": "Sc3ZrRu4", "space_group": "R-3m", "property": "electric field gradients and quadrupole couplings", "method": {"name": "r²SCAN", "program": "our DFT code", "known_error": "In our tests on 74 crystals, 83 quadrupole couplings of various elements lay typically 10% from the measured ones, and within 25% four times in five, though small ones can be far off."}, "notes": ["The gradients are for atoms at rest. Vzz is the tensor's principal value of largest size. A coupling is the size of eQVzz/h, for the isotope's tabulated quadrupole moment Q (Stone, IAEA, INDC(NDS)-0833, 2021). A site's number counts its element's sites in the structure's order."], "caution": "Some of these results are doubtful; see the notes after them.", "values": {"sites": {"Sc1": {"Vzz_1e21_V_per_m2": -0.05, "asymmetry": 0.0, "Vzz_axis": "along c (towards a neighbouring Ru)", "isotope": "45Sc", "quadrupole_coupling_size_MHz": 0.276, "highest_NQR_line_MHz": 0.059}, "Sc2": {"Vzz_1e21_V_per_m2": 0.04}, "Zr": {"Vzz_1e21_V_per_m2": 0.41, "asymmetry": 0.0, "isotope": "91Zr", "quadrupole_coupling_size_MHz": 1.75, "highest_NQR_line_MHz": 0.526}, "Ru1": {"Vzz_1e21_V_per_m2": -0.98, "asymmetry": 0.0, "isotope": "101Ru", "quadrupole_coupling_size_MHz": 10.9, "highest_NQR_line_MHz": 3.27}, "Ru2": {"Vzz_1e21_V_per_m2": 1.59, "asymmetry": 0.0, "isotope": "101Ru", "quadrupole_coupling_size_MHz": 17.7, "highest_NQR_line_MHz": 5.31}}}, "structure": {"cell": {"a": 4.54, "c": 22.196}, "sites": [["Sc", "3a", 0, 0, 0], ["Sc", "6c", 0, 0, 0.2518], ["Zr", "3b", 0, 0, 0.5], ["Ru", "6c", 0, 0, 0.1259], ["Ru", "6c", 0, 0, 0.376]], "relaxed_in": "r²SCAN", "starting_structure": "a calculated one from the Alexandria database"}, "ground_state": {"method": "r²SCAN", "program": "our DFT code", "energy_above_hull_meV_per_atom": 0, "magnetic_order": "none"}, "repeats": [{"of": "a calculation of field gradients", "report": ["Electric field gradients at Sc, by VASP in r²SCAN, for the crystal at rest. Vzz is the tensor's principal value of largest size, in 10²¹ V/m², and η its asymmetry. C_Q is the size of eQVzz/h, for ⁴⁵Sc, which has spin 7/2 and Q = −220 mb. Every atom is held where it was in our DFT code's calculation of the field gradients.", "Sc1: Vzz = −0.059 along c (towards a neighbouring Ru) and η = 0, so ⁴⁵Sc has C_Q = 0.315 MHz and its highest NQR line at 0.067 MHz. A coarser mesh of k-points changes it by 9%.", "Sc2: Vzz = +0.040 along c (towards a neighbouring Ru) and η = 0, so ⁴⁵Sc has C_Q = 0.214 MHz and its highest NQR line at 0.046 MHz.", "Of these sites Sc1 counts, since its gradient is the largest.", "Vzz at other sites: Zr +0.42, Ru1 −0.82, Ru2 +1.43.", "In our tests in r²SCAN, gradients of under 10²¹ V/m² differed between the two codes by 0.09 × 10²¹ or more at one site in ten.", "The number of sites follows from the structure, which the repeat holds, so it isn't checked."]}], "notes_on_the_results": {"notes": ["At Sc1, a coarser mesh of k-points changes the gradient by 10%.", "At Zr, Ru1 and Ru2, a coarser mesh of k-points may change the gradient by up to a quarter, or by 0.04 × 10²¹ V/m² where it is small.", "At Sc2 the asymmetry comes out as 0.00, with Vzz along c (towards a neighbouring Ru), and 45Sc's coupling and highest NQR line as 0.207 and 0.044 MHz. Only Vzz is given as a value, and it shows only that the gradient is near zero, since in a metal so small a one may be mostly the k-mesh's noise."]}, "run_times": {"this_property": ["Our DFT code, r²SCAN single point with electric field gradients (8 atoms, 2,916 k-points): 12 s on 16 vCPUs (AMD EPYC).", "Our DFT code, r²SCAN single point with electric field gradients (8 atoms, 1,372 k-points): 26 s on 4 vCPUs (AMD EPYC).", "Together these used 4.9 vCPU-minutes."]}}